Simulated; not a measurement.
{"fragment": "Al(CH3)2", "formula": "AlC2H6", "covered_by": "CH2CHCH2*, 3 in the cell, or 3.2 a nm²", "face": "NiAl(110)", "about": "Part of a network of reactions for the thermal atomic layer deposition of NiAl on itself. The slab was cut from the crystal at rev-vdW-DF2's lattice (a = 2.881 Å), and is 6.2 Å thick, with its lowest 50% of atoms held and Al and Ni outermost. In rev-vdW-DF2 it had the lowest surface energy of 8 endings of 5 low-index faces that aren't polar, each in its smallest cell, at chemical potentials midway between those of the film's equilibria with its two neighbouring solids. In rev-vdW-DF2's tests of this slab with Cl, CO and an adatom, a finer k-mesh than the energies' moved an energy of adsorption by up to 0.02 eV (1.2%), a wider cell (where the site was the same) by 0.01 eV (1.1%), and more held layers by 0.04 eV (2.9%), where the percentages are of those energies' mean size.", "method": "Plane-wave PAW DFT in our DFT code. rev-vdW-DF2 made the structures and vibrations, from starts that learned potentials proposed, and r²SCAN+rVV10, optB88-vdW and RPBE are single points on those structures. optB88-vdW is close kin to rev-vdW-DF2, so their agreement shows little. RPBE has no dispersion, so it binds large fragments too weakly, to the slab and to each other. A star marks what is adsorbed. Energies are electronic, with no zero-point energy unless they say so. PET-MAD ran with D3 dispersion. The slab is Al32Ni32, with its lowest 32 atoms held, in a cell of 0.94 nm² by 25 Å, with a dipole correction. Its k-mesh is 2×2 shifted for structures and 3×3 for energies, which are extrapolated from a Gaussian smearing of 0.2 eV. Each energy had a search for lower electronic states. rev-vdW-DF2's also tested for a magnet, and the other methods have spin only where it found one. In a bond or a structure the slab's atoms are marked (s) and the layer's (l), and z is from the slab's highest atom under the layer alone. Atoms count as bonded within 1.22 times the sum of their covalent radii plus 0.1 Å, and hollows of different stacking aren't told apart. Wavenumbers are with the slab held still, so by the reduced mass the stretch of a bond to one of its atoms is too low, by up to about half where that atom is much the lighter. The layer is held still too, so the stretch of a heavy atom's bond to one of its light atoms can be several times too low. The layer's copies are spectators, and whatever the equation names is added to them. Every structure has that same count, which stay whole on the slab but are arranged anew, and its energy is taken against the layer alone, as its own search arranged it, which needn't be the lowest way. What is added can squeeze the spectators into the rest of a small cell, which can cost more than on a wide face at this coverage. Only a metal atom that is added, bare or in a complex, may bond to spectators, and not if one of its ligands is their like. Any other bond to one counts as another species, and so as another step. Whether such a layer would form, or last at a process's temperature, isn't tested here.", "the_layer_alone_in_rev-vdW-DF2": {"copies_by_their_bonds": {"C to 1 Ni (×3)": 2, "C to 1 Al; C to 1 Ni (×2)": 1}}, "known_errors": ["Against 9 binding energies of H, O and small molecules on Ru, Rh and Ir, derived from measurements, the mean absolute error was 0.33 eV (29% of the mean size) in rev-vdW-DF2, 0.49 (43%) in r²SCAN+rVV10, 0.33 (29%) in optB88-vdW and 0.29 (25%) in RPBE. In rev-vdW-DF2, all of them were too strong. RPBE's error is mostly that of NH₃ and two alkanes, which it binds too weakly or not at all. In rev-vdW-DF2, 7 differences between them of over 0.2 eV (0.61 on average) were 25% off, and 100% had the right sign. So rev-vdW-DF2 missed our pass mark (0.2 eV and 25%, with differences under 50% off and 85% right in sign). Trends between faces are barely tested. No measured case had a halogen, a precursor or a large ligand, or was on Mo or a compound.", "In all 26 whole reactions that were checked against tabulated enthalpies (of metal halides, carbonyls and RuO₄), all four methods put the way from the gaseous precursor to the film too far uphill, by a mean 1.6 to 1.9 eV a molecule (47% to 57% of the mean size). Their spread doesn't show this error, and how it's shared among the steps is unknown.", "That check is of clean faces. Among spectators only two values were checked, water's binding among O on Ru and CO's barrier to burning among O on Rh (with 0.44 of a layer, against the measured 0.5), and the mean absolute error was 0.18 eV (20% of the mean size) in rev-vdW-DF2, 0.33 (37%) in r²SCAN+rVV10, 0.18 (21%) in optB88-vdW and 0.27 (30%) in RPBE. These are too few for a pass.", "A lower arrangement may exist. A fragment that is no step's reactant has seldom had such a start.", "Of 161 random states and tops on covered faces, a search twice as long from another seed found one lower by over 0.1 eV for 29 (18%), by 1.12 eV at most, and only a higher one for 25. It found one for 1 of the 2 that had none.", "In 14 random cases with no spin in the narrower cells, VASP's r²SCAN+rVV10 gave the saddles' heights over their two ends within 0.008 eV of this program's on average (1.0% of their mean size), and 0.04 eV at worst."], "search": "The learned potential PET-MAD relaxed 72 starts, and then 32 changes to the lowest. Another learned potential relaxed the lowest again. DFT relaxed 5 of the proposed structures.", "reaction": "Al(solid) + 2 CH4(g) → Al(CH3)2* + H2(g)", "its_energy_eV": {"covered": {"rev-vdW-DF2": 0.4, "r²SCAN+rVV10": 0.35, "optB88-vdW": 0.23, "RPBE": 1.42, "range": "1.19 eV, 198% of their mean size (0.17 eV without RPBE)", "signs": "agree"}, "clean": {"rev-vdW-DF2": 0.21, "r²SCAN+rVV10": 0.18, "optB88-vdW": 0.07, "RPBE": 0.82}}, "rise_from_the_clean_face_eV": {"rev-vdW-DF2": 0.19, "r²SCAN+rVV10": 0.17, "optB88-vdW": 0.16, "RPBE": 0.6, "range": "0.44 eV, 157% of their mean size (0.03 eV without RPBE)", "signs": "agree"}, "in_rev-vdW-DF2": {"bonded": "Al to 2 Al and 2 Ni", "bonded_on_the_clean_face": "Al to 2 Al and 2 Ni", "bonds_to_the_slab_Å": {"Al1–Ni(s)": [2.44, 2.68], "Al1–Al(s)": [2.86, 3.09]}, "own_bonds_Å": {"Al1–C2": 2.0, "C2–H3": 1.1, "C2–H4": 1.1, "C2–H5": 1.1, "Al1–C6": 2.02, "C6–H7": 1.1, "C6–H8": 1.11, "C6–H9": 1.1}, "bader_charge_e": 0.38, "bader_charges_e": {"Al1": 1.86, "C2": -0.68, "H3": -0.01, "H4": -0.01, "H5": -0.02, "C6": -0.68, "H7": -0.04, "H8": -0.02, "H9": -0.01}, "work_function_eV": {"the_layer_alone": 3.77, "with_it": 4.01}, "wavenumbers_cm-1": "65 93 114 128 152 164 199 276 302 539 546 561 600 623 713 1137 1173 1387 1395 1412 1419 2890 2920 2956 2977 2992 3032", "to_the_nearest_spectators_Å": ["H5–H(l) 1.92", "H7–H(l) 1.93", "Al1–H(l) 3.77"], "structure_Å": "Al1 0.00 0.00 1.92; C2 -1.10 0.51 3.52; H3 -1.69 -0.36 3.86; H4 -0.37 0.71 4.32; H5 -1.78 1.36 3.49; C6 1.64 -0.64 2.91; H7 2.52 -0.99 2.34; H8 1.96 0.25 3.49; H9 1.37 -1.41 3.65; Al(s) 1.38 -1.36 -0.18; Al(s) -1.99 1.06 -0.18; Ni(s) -1.04 -1.22 -0.22; Ni(s) 0.48 0.98 -0.26; H(l) -3.11 0.91 2.18; H(l) 2.71 -2.90 2.44; H(l) -2.16 -3.05 2.44"}, "run_times": ["a search for a fragment's layers with the learned potential PET-MAD (144 atoms): 3,710 s on 16 vCPUs (Intel Xeon).", "anneals by molecular dynamics, and relaxations with a learned potential, and not DFT (88 atoms): 107 s on one shared H100.", "relaxations with a learned potential, and not DFT, 2 runs (88 to 97 atoms): 1 to 2 s each on one shared H100.", "rev-vdW-DF2 relaxation of a slab in our DFT code, 9 runs (88 to 97 atoms): 68 to 268 s each on 16 vCPUs (AMD EPYC, Intel Xeon).", "rev-vdW-DF2 single point on a slab in our DFT code, with a search for lower electronic states, 4 runs (88 to 97 atoms): 23 to 322 s each on 16 vCPUs (AMD EPYC, Intel Xeon).", "a search for a fragment's poses with the learned potential PET-MAD (73 atoms): 445 s on 16 vCPUs (AMD EPYC).", "a search for a fragment's poses among spectators with the learned potential PET-MAD (97 atoms): 549 s on 16 vCPUs (Intel Xeon).", "r²SCAN+rVV10 single point on a slab in our DFT code, with a search for lower electronic states, 2 runs (88 to 97 atoms): 104 to 131 s each on 16 vCPUs (AMD EPYC).", "optB88-vdW single point on a slab in our DFT code, with a search for lower electronic states, 2 runs (88 to 97 atoms): 42 to 70 s each on 16 vCPUs (AMD EPYC, Intel Xeon).", "RPBE single point on a slab in our DFT code, with a search for lower electronic states, 2 runs (88 to 97 atoms): 28 to 33 s each on 16 vCPUs (AMD EPYC).", "rev-vdW-DF2 force constants of an adsorbate by finite differences in our DFT code, 2 runs (97 atoms): 268 to 499 s each on 16 vCPUs (AMD EPYC, Intel Xeon)."]}